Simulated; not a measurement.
{"formula": "La2TiPd4Sb3", "space_group": "P-4m2", "property": "electric field gradients and quadrupole couplings", "method": {"name": "r²SCAN", "program": "our DFT code", "known_error": "In our tests on 74 crystals, none a known magnet or with a U, 83 quadrupole couplings lay typically 10% from the measured ones, but small ones can be far off, and in four salts with nearly degenerate d orbitals Fe's Mössbauer splittings were mostly 1.6 to 3 times too large."}, "notes": ["The gradients are for atoms at rest. Vzz is the tensor's principal value of largest size. A coupling is the size of eQVzz/h, for the isotope's tabulated quadrupole moment Q (Stone, IAEA, INDC(NDS)-0833, 2021). A site's number counts its element's sites in the structure's order.", "Spin–orbit coupling is left out, which can move the gradients at and beside Sb. In our tests it moved some heavy elements' by next to nothing, and Bi's in Bi₂Se₃ by over half.", "The gradients are those of the magnetic state, whose order, uneven filling of the orbitals or slight distortion can give a site a gradient or an asymmetry that the structure's symmetry forbids. Where it makes a site's atoms differ, the largest is given. An NQR line leaves out the hyperfine field of that order, which would split it.", "The remaining notes are on the crystal's structure and ground state.", "r²SCAN can give a metal moments that are too large, or that the real one lacks, and can choose the wrong order."], "caution": "Some of these results are doubtful; see the notes after them.", "structure": {"cell": {"a": 4.493, "c": 10.977}, "sites": [["La", "2g", 0, 0.5, 0.2633], ["Ti", "1a", 0, 0, 0], ["Pd", "1c", 0.5, 0.5, 0.5], ["Pd", "1d", 0, 0, 0.5], ["Pd", "2g", 0, 0.5, 0.8739], ["Sb", "1b", 0.5, 0.5, 0], ["Sb", "2g", 0, 0.5, 0.6342]], "relaxed_in": "r²SCAN", "starting_structure": "a calculated one from the Alexandria database"}, "values": {"sites": {"La": {"Vzz_1e21_V_per_m2": -4.73, "asymmetry": 0.41, "isotope": "139La", "quadrupole_coupling_size_MHz": 23.6, "highest_NQR_line_MHz": 4.97}, "Ti": {"Vzz_1e21_V_per_m2": -0.58, "asymmetry": 0.0, "isotope": "49Ti", "quadrupole_coupling_size_MHz": 3.47, "highest_NQR_line_MHz": 0.744}, "Pd1": {"Vzz_1e21_V_per_m2": -0.18, "asymmetry": 0.0, "isotope": "105Pd", "quadrupole_coupling_size_MHz": 2.88, "highest_NQR_line_MHz": 0.865}, "Pd2": {"Vzz_1e21_V_per_m2": 0.13, "asymmetry": 0.0, "isotope": "105Pd", "quadrupole_coupling_size_MHz": 2.06, "highest_NQR_line_MHz": 0.618}, "Pd3": {"Vzz_1e21_V_per_m2": 7.31, "asymmetry": 0.2, "isotope": "105Pd", "quadrupole_coupling_size_MHz": 117, "highest_NQR_line_MHz": 34.7}, "Sb1": {"Vzz_1e21_V_per_m2": -0.6, "asymmetry": 0.0, "Vzz_axis": "along c", "isotope": "121Sb", "quadrupole_coupling_size_MHz": 7.86, "highest_NQR_line_MHz": 2.36}, "Sb2": {"Vzz_1e21_V_per_m2": 5.36, "asymmetry": 0.45, "Vzz_axis": "along c (towards a neighbouring Pd)", "isotope": "121Sb", "quadrupole_coupling_size_MHz": 70.4, "highest_NQR_line_MHz": 20.4}}}, "ground_state": {"method": "r²SCAN", "program": "our DFT code", "energy_above_hull_meV_per_atom": 93, "magnetic_order": "ferromagnetic"}, "notes_on_the_results": {"notes": ["By Löwdin's projections, Sb1's p orbital along the axis of Vzz holds 1.24 electrons, and the two across it 1.27 each on average; Sb2's p orbital along the axis of Vzz holds 1.19 electrons, and the two across it 1.23 each on average. These counts move charge from anions to cations, so they compare only between sites with like neighbours, and to about 0.03 electron. In our tests an imbalance of under 0.2 electron followed the gradient poorly.", "The gradient at Pd1, Pd2 and Pd3 is what is left of large parts that cancel. In our repeats of gradients over 0.3 × 10²¹ V/m² that passed our other checks, our DFT code's and VASP's sizes differed by over a quarter at 3 of 36 sites of Pd and 12 of 55 of Pt.", "At La, Ti, Pd1, Pd2 and Pd3, a coarser mesh of k-points may change the gradient by up to a quarter, or by 0.04 × 10²¹ V/m² where it is small."]}, "run_times": {"this_property": ["Our DFT code, r²SCAN single point with electric field gradients, 2 runs (10 atoms, spin-polarised): 56 s (784 k-points) and 4.1 min (1,690 k-points) on 16 vCPUs.", "Our DFT code, r²SCAN single point (10 atoms, 512 k-points, spin-polarised): 48 s on 16 vCPUs (Intel Xeon).", "Together these used 94 vCPU-minutes."]}}